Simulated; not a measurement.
{"formula": "Rb3MnF7", "space_group": "P4/mbm", "property": "Bader charges", "method": {"name": "r²SCAN+U (U = 1.7 eV on Mn), with Bader's analysis of the density", "program": "our DFT code", "known_error": "In our tests on over 100 crystals, our DFT code's and VASP's mean charges of an element differed by 0.01 e in the median, and by about 0.3 e at most, in perchlorates, where our DFT code's match a calculation with all the electrons."}, "notes": ["Sites are numbered by element in the order of the structure's list, and are given only where an element's atoms differ by 0.05 e or more.", "A Bader charge is not an oxidation state: in a salt it's usually smaller, and in an alloy it also counts how the atoms share the space.", "Our own script averages the atoms' charges, and gives any maximum of the density on a bond between two like atoms of a non-metal or metalloid to those atoms.", "The remaining notes are on the crystal's structure and ground state.", "In our tests on five chlorides and bromides, the gap in r²SCAN with a U was up to 1.5 eV too narrow. We have tested no fluoride, whose gap may be several eV too narrow.", "r²SCAN+U can choose the wrong magnetic order, or give one to a crystal that really has none."], "caution": "The crystal's structure or ground state is in some doubt; see the notes after the results.", "values": {"mean_charges_e": {"Rb": 0.92, "Mn": 2.26, "F": -0.72}, "charges_of_unlike_sites_e": {"F1": -0.89, "F2": -0.68, "F3": -0.69}, "mean_basin_volumes_Å3": {"Rb": 25.2, "Mn": 6.1, "F": 15.1}}, "structure": {"cell": {"a": 7.989, "c": 5.881}, "sites": [["Rb", "2a", 0, 0, 0], ["Rb", "4h", 0.1897, 0.6897, 0.5], ["Mn", "2d", 0, 0.5, 0], ["F", "2b", 0, 0, 0.5], ["F", "4g", 0.1601, 0.6601, 0], ["F", "8k", 0.3881, 0.8881, 0.2207]], "relaxed_in": "r²SCAN+U (U = 1.7 eV on Mn)", "starting_structure": "a measured one from the Crystallography Open Database"}, "ground_state": {"method": "r²SCAN+U", "program": "our DFT code", "energy_above_hull_meV_per_atom": 0, "magnetic_order": "ferromagnetic", "kind_of_order_is_decided_in_this_method": false}, "notes_on_the_results": {"notes": ["The remaining notes are on the crystal's structure and ground state.", "The magnetic order is undecided, since the lowest states are too close to rank with confidence."]}, "run_times": {"this_property": ["Our DFT code, r²SCAN+U single point with Bader charges (22 atoms, 128 k-points, spin-polarised): 31 s on 16 vCPUs (AMD EPYC)."]}}